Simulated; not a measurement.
{"formula": "Rb5ErHfMo6O24", "space_group": "R-3c", "property": "effective masses", "method": {"name": "r²SCAN without spin–orbit coupling or phonons, as the bare bands' conductivity masses, averaged over each edge's carriers at 300 K", "program": "Our DFT code and BoltzTraP2 26.3.1"}, "notes": ["A carrier's mass is the harmonic mean over directions.", "The distance to the next band is the least at one k-point, among the states within 0.1 eV of the edge.", "Real 4f levels, which are left out, can lie within the gap, and then take the place of a band edge.", "Coordinates of k are in the reciprocal axes of the conventional cell.", "The remaining notes are on the crystal's structure and ground state.", "Er is calculated as trivalent, with its 4f electrons held in the core, so their moment and levels are left out. Its PAW file is pslibrary's, regenerated with an added f projector that was set by agreement with VASP.", "The gap in r²SCAN is usually too narrow, but the 4f levels that are left out, above all Pr's and Tb's, can really lie inside a wide gap, and make the real one narrower still."], "caution": "Some of these results are doubtful; see the notes after them.", "values": {"electron_mass_mₑ": 4.1, "electron_masses_by_direction_mₑ": {"in the ab plane": 3.4, "along c": 6.8}, "electron_density_of_states_mass_mₑ": 6.2, "effective_density_of_conduction_states_at_300_K_per_cm3": 3.8e+20, "conduction_bottom_at": "zone-boundary point k = (0, 0.5, 1)", "distance_to_the_next_conduction_band_eV": 0.0, "hole_mass_mₑ": 13, "hole_masses_by_direction_mₑ": {"in the ab plane": 33, "along c": 5.7}, "hole_density_of_states_mass_mₑ": 16, "effective_density_of_valence_states_at_300_K_per_cm3": 1.6e+21, "valence_top_at": "zone-boundary point k = (0, 0.5, 1)", "distance_to_the_next_valence_band_eV": 0.0}, "structure": {"cell": {"a": 10.775, "c": 38.744}, "sites": [["Rb", "12c", 0, 0, 0.1467], ["Rb", "18e", 0.3894, 0, 0.25], ["Er", "6b", 0, 0, 0], ["Hf", "6a", 0, 0, 0.25], ["Mo", "36f", 0.0202, 0.3926, 0.367], ["O", "36f", 0.0017, 0.2727, 0.8427], ["O", "36f", 0.0231, 0.2509, 0.3877], ["O", "36f", 0.0366, 0.1779, 0.4647], ["O", "36f", 0.0793, 0.1806, 0.719]], "relaxed_in": "r²SCAN", "starting_structure": "a calculated one from the Materials Project"}, "ground_state": {"method": "r²SCAN", "program": "our DFT code", "energy_above_hull_meV_per_atom": 0, "magnetic_order_without_4f_moments": "none"}, "notes_on_the_results": {"notes": ["A check of the slopes at some points suggests that the interpolation makes the holes about 12% too heavy."], "on_the_method": {"known_error": "We have no test on bands as narrow as its electrons' and holes', whose masses depend strongly on the functional, and whose real carriers often hop as small polarons."}}, "run_times": {"this_property": ["Our DFT code, r²SCAN single point with band energies, 8 runs (74 atoms, 16 k-points): from 8 s (bands at 1 k-point) to 4.6 min (bands at 160 k-points) on 16 vCPUs, summing to 16 min.", "BoltzTraP2, band interpolation and Boltzmann transport (74 atoms, 35 bands, 137 irreducible k-points): 4 s on 4 vCPUs (AMD EPYC).", "Together these used 4.3 vCPU-hours."]}}